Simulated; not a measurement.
{"formula": "Cs2CrP3O10", "space_group": "P2_1/c", "property": "orbital make-up of the electronic states", "method": {"name": "r²SCAN+U (U = 1 eV on Cr), with Löwdin's projections of the states", "program": "our DFT code", "known_error": "In our tests on eleven compounds of Cr to Ni, VASP's U, which acts on other orbitals than our DFT code's, gave the d states 1 to 9 points more of the valence edge, in one made the lowest empty state another band's, and moved the d states' centre up by up to 0.4 eV and the anion's p down by up to 0.6 in the five where those were compared, while another choice of orbitals often changes a share by 10 to 60% of itself."}, "notes": ["Our DFT code projects the states on free atoms' orbitals, made orthogonal by Löwdin's method, and our own script averages over energy, so counts and shares are approximate.", "A shell's centre is the mean energy of the middle 80% of its filled states, over all its element's atoms, and its marks are the means around their 10% and 90% points. Its count includes its share of the bonds, so a formally empty shell has one too.", "Energies are from the valence-band top, and states are counted down to −12 eV, or −17 for Cs 5p. A shell may have gaps between its marks, so its centre is a mean and needn't be a level. Weight in a distant band can pull a mark far out, and the centre too.", "The U lowers the filled states of the shell that it acts on and raises the empty ones, so these figures depend on its size.", "The shares of the highest filled and the lowest empty state are means over any states that are degenerate with them. Those within 0.3 eV can differ, since a flatter band nearby can outweigh that state.", "The rest of the states lies in shells that aren't named, such as most elements' outer s, or in no orbital, as between the atoms. Most metals' empty p shells aren't projected on, so their neighbours' counts and shares take in part of that weight.", "The empty d shell of Cs isn't projected on, so the other atoms' shares take in part of that weight.", "These states are calculated without spin–orbit coupling, which would split Cs 5p.", "The remaining notes are on the crystal's structure and ground state.", "In our tests on oxides, the gap in r²SCAN with a U missed measured ones by 0.5 eV on average, and was about as often too wide as too narrow.", "r²SCAN+U can choose the wrong magnetic order, or give one to a crystal that really has none."], "caution": "Some of these results are doubtful; see the notes after them.", "structure": {"cell": {"a": 12.418, "b": 9.009, "c": 9.629, "beta": 95.68}, "sites": [["Cs", "4e", 0.0386, 0.1031, 0.2358], ["Cs", "4e", 0.3542, 0.1153, -0.0044], ["Cr", "4e", 0.3461, 0.6488, 0.8588], ["P", "4e", 0.1868, 0.717, 0.5695], ["P", "4e", 0.2404, 0.038, 0.5786], ["P", "4e", 0.4497, 0.5793, 0.1803], ["O", "4e", 0.0713, 0.6698, 0.5577], ["O", "4e", 0.1759, 0.1678, 0.6132], ["O", "4e", 0.1871, 0.6103, 0.127], ["O", "4e", 0.2365, 0.7205, 0.4305], ["O", "4e", 0.2592, 0.631, 0.6785], ["O", "4e", 0.2651, 0.0232, 0.4282], ["O", "4e", 0.3546, 0.0468, 0.6731], ["O", "4e", 0.4302, 0.678, 0.303], ["O", "4e", 0.4401, 0.6575, 0.0405], ["O", "4e", 0.447, 0.5059, 0.7819]], "relaxed_in": "r²SCAN+U (U = 1 eV on Cr)", "starting_structure": "a calculated one from the Materials Cloud three-dimensional crystals database, as copied in the data set Massive Atomic Diversity"}, "values": {"filled_shells": {"Cs 5p": {"electrons_per_atom": 6.0, "centre_eV": -6.51, "lower_mark_eV": -7.0, "upper_mark_eV": -5.4}, "Cr 3d": {"electrons_per_atom": 4.0, "centre_eV": -2.11, "lower_mark_eV": -6.0, "upper_mark_eV": -0.1}, "P 3p": {"electrons_per_atom": 1.1, "centre_eV": -5.97, "lower_mark_eV": -10.0, "upper_mark_eV": -2.5}, "O 2p": {"electrons_per_atom": 5.0, "centre_eV": -3.49, "lower_mark_eV": -7.4, "upper_mark_eV": -1.2}}, "shares_within_0.3_eV_of_the_valence_band_top_percent": {"O 2p": 50, "Cr 3d": 46, "P 3p": 1, "the rest": 3}, "shares_within_0.3_eV_of_the_conduction_band_bottom_percent": {"Cr 3d": 69, "O 2p": 16, "P 3p": 2, "the rest": 13}, "shares_of_the_highest_filled_state_percent": {"O 2p": 55, "Cr 3d": 41, "the rest": 3}, "shares_of_the_lowest_empty_state_percent": {"Cr 3d": 70, "O 2p": 14, "P 3p": 3, "the rest": 14}}, "ground_state": {"method": "r²SCAN+U", "program": "our DFT code", "energy_above_hull_meV_per_atom": 0, "magnetic_order": "antiferromagnetic"}, "notes_on_the_results": {"notes": ["What a shell has below the lowest energy that is counted, as in the 2s bands of N, O and F, is left out, so its count can be short. That limit may run through a band here, so the marks and centres of P 3p may depend on it.", "The highest energy at which Cs 5p holds most of the states is −6.20 eV, with no empty range between that and the next filled states."]}, "run_times": {"this_property": ["Our DFT code, r²SCAN+U single point with density of states (64 atoms, 3×3×3 k-mesh, 180-point k-mesh for the density of states, spin-polarised): 20 min on 16 vCPUs (Intel Xeon)."]}}